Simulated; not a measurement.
{"formula": "La3Ir3Ga2", "space_group": "Cmcm", "property": "plasma frequency and Fermi velocity", "method": {"name": "r²SCAN", "program": "The DFT code and BoltzTraP2 26.3.1", "known_error": "In our tests on 28 metals, its plasma frequencies missed the measured ones by 13% in the median and were mostly too high, most of all in the magnets Fe and FeSn, at 1.7 and 2.6 times the measured."}, "notes": ["BoltzTraP2 interpolated the bands from 714 irreducible k-points. The sums over the Fermi surface are at 300 K, without spin–orbit coupling. The plasma frequency is Drude's, unscreened. All electrons are taken to have one mean free path λ, which isn't calculated. Correlations that make electrons heavier are left out."], "structure": {"cell": {"a": 4.143, "b": 12.019, "c": 14.318}, "sites": [["La", "4c", 0, 0.15, 0.25], ["La", "8f", 0, 0.4208, 0.112], ["Ir", "4c", 0, 0.8159, 0.25], ["Ir", "8f", 0, 0.1061, 0.0396], ["Ga", "8f", 0, 0.2791, 0.5802]], "relaxed_in": "r²SCAN", "starting_structure": "a calculated one from the Alexandria database"}, "values": {"plasma_frequency_eV": 2.76, "rms_fermi_velocity_1e5_m_per_s": 3.76, "resistivity_times_mean_free_path_1e-16_ohm_m2": 26.3, "lowest_plasma_frequency_eV": 1.66, "highest_plasma_frequency_eV": 3.59, "resistivity_times_mean_free_path_along_best_axis_1e-16_ohm_m2": 15.9, "resistivity_times_mean_free_path_along_worst_axis_1e-16_ohm_m2": 61.1}, "ground_state": {"method": "r²SCAN", "program": "dft", "energy_above_hull_meV_per_atom": 56, "magnetic_order": "none"}, "notes_on_the_results": {"notes": ["The plasma frequency is 3.59 eV along a, 2.70 along c and 1.66 along b, with a root mean square of 2.76. On their own k-mesh, these sums have 0.46 states per eV and atom at the Fermi level.", "The resistivity times λ is 15.9 × 10⁻¹⁶ Ω m² along a, 28.4 along c and 61.1 along b, with a harmonic mean of 26.3."]}, "run_times": {"this_property": ["r²SCAN single point with band energies, 7 runs (16 atoms, 180 k-points): from 18 s (bands at 54 k-points) to 1.8 min (bands at 714 k-points) on 16 vCPUs (Intel Xeon), summing to 8.2 min.", "BoltzTraP2, band interpolation and Boltzmann transport, 4 runs (16 atoms, 10 bands): from 2 s (54 irreducible k-points) to 5 s (714 irreducible k-points) on 4 vCPUs (AMD EPYC), summing to 12 s.", "Together these used 2.2 vCPU-hours."]}}